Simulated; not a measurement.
{"formula": "Rb2TlAcF8", "space_group": "P2/m", "property": "band gap", "method": {"name": "HSE06, without phonons or spin–orbit coupling, but for the values that name the coupling", "program": "dft"}, "notes": ["The change that spin–orbit coupling makes to the gap is from HSE06 made self-consistent with it.", "Coordinates of k are in the reciprocal axes of the conventional cell."], "values": {"band_gap_eV": 5.13, "gap_type": "indirect", "valence_top_at": "zone-boundary point k = (0.5, 0.5, −0.5)", "conduction_bottom_at": "Γ", "least_direct_gap_eV": 5.19, "least_direct_gap_at": "Γ", "band_gap_with_spin_orbit_eV": 5.08, "least_direct_gap_with_spin_orbit_eV": 5.18}, "structure": {"cell": {"a": 4.148, "b": 8.044, "c": 6.52, "beta": 93.17}, "sites": [["Rb", "2i", 0, 0.235, 0], ["Tl", "1g", 0.5, 0, 0.5], ["Ac", "1h", 0.5, 0.5, 0.5], ["F", "2m", 0.0591, 0, 0.3102], ["F", "2n", 0.0078, 0.5, 0.7163], ["F", "4o", 0.4659, 0.2314, 0.7016]], "relaxed_in": "r²SCAN", "starting_structure": "a calculated one from the Alexandria database"}, "ground_state": {"method": "r²SCAN", "program": "dft", "energy_above_hull_meV_per_atom": 69, "band_gap_eV": 3.84, "band_gap_with_spin_orbit_eV": 3.84, "magnetic_order": "none"}, "notes_on_the_results": {"on_the_method": {"known_error": "In our tests on ten ionic halides to which it gave 4 to 6 eV, HSE06 was 1.1 to 2.6 eV narrower than the measured band gap."}}, "run_times": {"this_property": ["HSE06 single point with band energies, 2 runs (12 atoms): 9 s (24 k-points, bands at 6 k-points) and 9 s (16 k-points, bands at 1 k-point) on 16 vCPUs.", "HSE06+SOC single point with band energies (12 atoms, 16 k-points, bands at 1 k-point): 1.7 min on 32 vCPUs (AMD EPYC).", "Together these used 60 vCPU-minutes."]}}